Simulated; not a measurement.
{"formula": "C4H6N6O3", "space_group": "C2/c", "property": "relaxed structure and formation energy", "method": {"name": "r²SCAN+rVV10", "program": "dft", "known_error": "On molecular and organic crystals with hydrogen in our tests, none with a Hubbard U, it put 14 formation energies 0.1 eV per atom below their measured enthalpies, and made volumes 5% too small, on average. Its competing phases and elements may have used any of our builds. Put on one zero, their energies agreed within 0.13 meV per atom in nine of ten, but about one magnetic run in fifty ended in another state."}, "notes": ["The hull is built from a list of measured and predicted phases of these elements, in the same method. Most of those were relaxed by a learned potential and then loosely by DFT, which in a few left the potential's cell as it was.", "The formation energy leaves out zero-point energy, which matters with so much hydrogen, and in our tests those of compounds rich in N–H bonds lay 0.06 to 0.19 eV per atom below their measured enthalpies.", "The cohesive energy is relative to free atoms, and not to free molecules.", "An organic compound can lie far above the hull and still keep, since its bonds change only over high barriers.", "The groups are judged by their atoms' distances, and leave out bonds to metals.", "A label such as C1 counts that element's sites, in the structure's order.", "The formation energy is relative to graphite, H₂ molecules, O₂ molecules and N₂ molecules.", "Our list of phases has no other structure of this formula, so none was compared.", "In a crystal of molecules, the gap in r²SCAN+rVV10 was typically 35 to 45% narrower than by G₀W₀ in our tests."], "values": {"formation_energy_eV_per_atom": -0.097, "energy_above_hull_meV_per_atom": 453, "cohesive_energy_eV_per_atom": 4.42, "band_gap_eV": 2.46, "gap_is_direct": true, "least_direct_gap_eV": 2.46, "density_g_per_cm3": 1.77, "volume_Å3_per_atom": 9.2, "magnetic_order": "none", "covalent_groups_of_non_metals_per_formula_unit": {"C4H6N6O3": 1}, "dimensions_of_bonding": 0, "is_polar": false, "nearest_neighbours_Å": {"H–O": 1.0, "H–N": 1.01, "C–N": 1.3, "O–N": 1.37}, "neighbours": {"C1": "1 N at 1.31 Å and 2 C at 1.43 and 1.46 Å", "C2": "2 N at 1.30 and 1.34 Å and 1 C at 1.46 Å", "H1": "1 O at 1.00 Å, facing 1 N at 1.75 Å (O–H···N 154°)", "H2": "1 N at 1.01 Å, facing 1 N at 2.35 Å (N–H···N 154°)", "H3": "1 N at 1.01 Å, facing 1 O at 1.95 Å (N–H···O 161°)", "O1": "2 N at 1.37 Å (111° apart)", "O2": "1 H at 1.00 Å and 1 N at 1.40 Å", "N1 and N2": "1 C at 1.30 to 1.31 Å and 1 O at 1.37 to 1.40 Å (C–N–O 106 to 111°)", "N3": "2 H at 1.01 Å (120° apart) and 1 C at 1.34 Å"}, "lowest_mixture_of_other_formulas": [{"formula": "NH4HCO3", "space_group": "Pccn", "share_of_atoms": 0.395, "formation_energy_eV_per_atom": -0.965, "structure_is_from": "the Materials Project"}, {"formula": "N2", "space_group": "P4_2/mnm", "share_of_atoms": 0.237, "formation_energy_eV_per_atom": -0.047, "structure_is_from": "the Materials Project"}, {"formula": "NH4CH2O2N", "space_group": "Ibam", "share_of_atoms": 0.217, "formation_energy_eV_per_atom": -0.731, "structure_is_from": "the Materials Project"}, {"formula": "C", "share_of_atoms": 0.151}], "energy_above_that_mixture_meV_per_atom": 453}, "measured": ["Measured at 100 K: a = 12.844 Å, b = 8.919 Å, c = 6.988 Å and β = 112.15° (Fischer et al., New J. Chem., 2015; COD 7054479). The relaxed volume is 5.7% smaller. In the measured cell, the relaxed fractional coordinates put every atom but H within 0.06 Å of its measured place, and every H within 0.24 Å. A measured place of H is often rough, above all where it was found with X-rays, which hardly see H and put it too near the atom that it is bonded to.", "Measured: volume 9.76 Å³/atom (100 K, diffraction)."], "structure": {"cell": {"a": 12.711, "b": 8.896, "c": 6.804, "beta": 114.67}, "sites": [["C", "8f", 0.054, 0.126, 0.2401], ["C", "8f", 0.1203, 0.2455, 0.1958], ["H", "8f", 0.0698, 0.4596, 0.4623], ["H", "8f", 0.2266, 0.202, 0.8134], ["H", "8f", 0.2327, 0.3836, 0.7201], ["O", "4e", 0, 0.8992, 0.25], ["O", "8f", 0.1282, 0.4617, 0.0393], ["N", "8f", 0.0623, 0.3659, 0.1073], ["N", "8f", 0.0855, 0.0138, 0.7377], ["N", "8f", 0.2298, 0.2177, 0.2269]], "relaxed_in": "r²SCAN+rVV10", "before_relaxation": {"source": "a measured one from the Crystallography Open Database", "space_group": "C2/c", "cell": {"a": 12.844, "b": 8.919, "c": 6.988, "beta": 112.15}, "sites": [["C", "8f", 0.0527, 0.1256, 0.2359], ["C", "8f", 0.1183, 0.247, 0.1904], ["H", "8f", 0.082, 0.475, 0.489], ["H", "8f", 0.2319, 0.206, 0.814], ["H", "8f", 0.244, 0.365, 0.734], ["O", "4e", 0, 0.8986, 0.25], ["O", "8f", 0.1309, 0.4649, 0.047], ["N", "8f", 0.0621, 0.3658, 0.1066], ["N", "8f", 0.0833, 0.0133, 0.7294], ["N", "8f", 0.2274, 0.2209, 0.2243]]}}, "notes_on_the_results": {"notes": ["DFT reaches this structure both by itself and after a learned potential has taken the relaxation's first steps. No distortion of lower symmetry was looked for, except any that an order of spins or orbitals brings, so the crystal may be unstable against one.", "Its volume ends 6% smaller than in the measured structure from which it began. The calculation leaves out thermal and zero-point expansion.", "The strongest bonds, judged by their lengths, form separate C₄H₆O₃N₆ groups, and the shortest contact between those is H–N at 1.75 Å. Between atoms other than H it is O–N at 2.68 Å.", "The relaxed crystal is itself among the listed phases, and the Materials Project or the COD lists a sample in its space group.", "No moments survive from a start with parallel spins.", "The band gap is direct, at Γ. The conduction bands are as low at a point near k = (0.02, 0, −0.26), to within 0.01 eV. Here k is in the reciprocal axes of the conventional cell."]}, "run_times": {"relaxation_and_ground_state": ["The learned potential PET-MAD, first guess at the structure, which DFT may not use (38 atoms): 80 s on 4 vCPUs (AMD EPYC).", "r²SCAN+rVV10 single point, 2 runs (38 atoms, 30 k-points, spin-polarised): 9 s each on 16 vCPUs (AMD EPYC).", "r²SCAN+rVV10 relaxation, 5 runs (38 atoms): from 5 s (30 k-points, 2 steps) to 18 s (24 k-points, 11 steps) on 16 vCPUs (AMD EPYC), summing to 62 s.", "r²SCAN+rVV10 single point with band energies, 2 runs (38 atoms, 30 k-points): 7 s (bands at 17 k-points) and 13 s (bands at 77 k-points) on 16 vCPUs (AMD EPYC).", "Together these used 32 vCPU-minutes."]}}